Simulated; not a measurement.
{"formula": "YSc3P4", "space_group": "Cmmm", "property": "electric field gradients and quadrupole couplings", "method": {"name": "r²SCAN", "program": "dft", "known_error": "In our tests on 74 crystals, 83 quadrupole couplings of various elements lay typically 10% from the measured ones, and within 25% four times in five, though small ones can be far off."}, "notes": ["The gradients are for atoms at rest. Vzz is the tensor's principal value of largest size. A coupling is the size of eQVzz/h, for the isotope's tabulated quadrupole moment Q (Stone, IAEA, INDC(NDS)-0833, 2021). A site's number counts its element's sites in the structure's order."], "caution": "Some of these results are doubtful; see the notes after them.", "structure": {"cell": {"a": 7.653, "b": 10.831, "c": 3.831}, "sites": [["Y", "2a", 0, 0, 0], ["Sc", "2b", 0.5, 0, 0], ["Sc", "4f", 0.25, 0.25, 0.5], ["P", "4h", 0.2606, 0, 0.5], ["P", "4i", 0, 0.2553, 0]], "relaxed_in": "r²SCAN", "starting_structure": "a calculated one from the Alexandria database"}, "values": {"sites": {"Y": {"Vzz_1e21_V_per_m2": -0.24, "asymmetry": 0.84}, "Sc1": {"Vzz_1e21_V_per_m2": 0.11, "asymmetry": 0.37, "Vzz_axis": "along b (towards a neighbouring P)", "isotope": "45Sc", "quadrupole_coupling_size_MHz": 0.573, "highest_NQR_line_MHz": 0.121}, "Sc2": {"Vzz_1e21_V_per_m2": -0.12, "asymmetry": 0.21, "Vzz_axis": "at 28° to its shortest bond (to P)", "isotope": "45Sc", "quadrupole_coupling_size_MHz": 0.638, "highest_NQR_line_MHz": 0.136}, "P1": {"Vzz_1e21_V_per_m2": 1.12, "asymmetry": 0.1}, "P2": {"Vzz_1e21_V_per_m2": -1.06, "asymmetry": 0.03}}}, "ground_state": {"method": "r²SCAN", "program": "dft", "energy_above_hull_meV_per_atom": 24, "magnetic_order": "none"}, "notes_on_the_results": {"notes": ["At Y, P1 and P2, a coarser mesh of k-points may change the gradient by up to a quarter, or by 0.04 × 10²¹ V/m² where it is small.", "Where the asymmetry is near 1, Vzz's sign and axis say little."]}, "run_times": {"this_property": ["r²SCAN single point with electric field gradients, 2 runs (8 atoms): 8 s (1,152 k-points) and 14 s (2,496 k-points) on 16 vCPUs (AMD EPYC)."]}}